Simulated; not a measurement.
{"formula": "BaNbAs", "space_group": "P4/nmm", "property": "orbital make-up of the electronic states", "method": {"name": "r²SCAN+rVV10, with Löwdin's projections of the states", "program": "our DFT code", "known_error": "In our tests on 61 crystals, our DFT code and VASP agreed within 0.05 eV on a centre and 1 point on a share nine times in ten, but another choice of orbitals often changes a share by 10 to 60% of itself, and typically moves a centre by 0.1 eV, or by 0.3 for an early metal's d and 0.7 for a metal's p."}, "notes": ["Our DFT code projects the states on free atoms' orbitals, made orthogonal by Löwdin's method, and our own script averages over energy, so counts and shares are approximate.", "A shell's centre is the mean energy of the middle 80% of its filled states, over all its element's atoms, and its marks are the means around their 10% and 90% points. Its count includes its share of the bonds, so a formally empty shell has one too.", "Energies are from the Fermi level, and states are counted down to −17 eV. A shell may have gaps between its marks, so its centre is a mean and needn't be a level. Weight in a distant band can pull a mark far out, and the centre too.", "Densities of states are of both spins, and are converged to about 5%, except beside narrow peaks and in dips. Those at the Fermi level are averaged over about 0.1 eV, so beside a steep edge they take in its tail.", "The rest of the states lies in shells that aren't named, such as most elements' outer s, or in no orbital, as between the atoms. Most metals' empty p shells aren't projected on, so their neighbours' counts and shares take in part of that weight.", "The empty d shell of Ba is projected on for the shares, and not for the counts.", "The d shell of Ba is wide enough to take in part of the neighbours' states, so its weight at the Fermi level can be too high.", "These states are calculated without spin–orbit coupling, which would split Ba 5p."], "structure": {"origin_choice": 2, "cell": {"a": 4.039, "c": 11.071}, "sites": [["Ba", "2c", 0.25, 0.25, 0.3024], ["Nb", "2a", 0.75, 0.25, 0], ["As", "2c", 0.25, 0.25, 0.8385]], "relaxed_in": "r²SCAN+rVV10", "starting_structure": "a calculated one from the Alexandria database"}, "values": {"filled_shells": {"Ba 5p": {"electrons_per_atom": 6.0, "centre_eV": -14.2, "lower_mark_eV": -14.6, "upper_mark_eV": -13.5}, "Nb 4d": {"electrons_per_atom": 4.4, "centre_eV": -2.07, "lower_mark_eV": -5.4, "upper_mark_eV": -0.6}, "As 4s": {"electrons_per_atom": 1.6, "centre_eV": -11.11, "lower_mark_eV": -12.3, "upper_mark_eV": -8.2}, "As 4p": {"electrons_per_atom": 4.2, "centre_eV": -3.3, "lower_mark_eV": -4.5, "upper_mark_eV": -1.7}}, "states_at_the_fermi_level_per_eV_per_atom": 0.27, "mean_states_per_eV_per_atom_in_ranges_from_the_fermi_level": {"−1.5 to 0 eV": 0.76, "−0.3 to 0 eV": 0.54, "0 to 0.3 eV": 0.19, "0 to 1.5 eV": 0.58}, "shares_at_the_fermi_level_percent": {"Nb 4d": 38, "Ba 5d": 38, "As 4p": 3, "the rest": 20}, "states_at_the_fermi_level_per_eV_per_atom_of_its_element": {"Ba 5d": 0.31, "Nb 4d": 0.31, "As 4s": 0.003, "As 4p": 0.026}}, "ground_state": {"method": "r²SCAN+rVV10", "program": "our DFT code", "energy_above_hull_meV_per_atom": 107, "magnetic_order": "none"}, "notes_on_the_results": {"notes": ["Within 1.5 eV of the Fermi level the density of states, per eV and atom and averaged over about 0.1 eV, is highest (1.35) at −0.95 eV. It stays above half of that from −1.43 to −0.73 eV. Within 1.5 eV of the Fermi level it is lowest (0.15) at +0.10 eV."]}, "run_times": {"this_property": ["Our DFT code, r²SCAN+rVV10 single point with density of states, 2 runs (6 atoms, 324 k-points, 1,536-point k-mesh for the density of states): 11 to 15 s each on 16 vCPUs (AMD EPYC).", "Of these, the runs added for the analysis of the shells (methods run: r²SCAN+rVV10) used 2.9 vCPU-minutes.", "Of these, the runs added for the analysis of the Fermi level (methods run: r²SCAN+rVV10) used 4.0 vCPU-minutes.", "A calculation may also rest on runs that weren't added for it."]}}